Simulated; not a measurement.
{"guest": "I", "face": "Al₃Sc(111)", "about": "I in place of Al, from the face inwards. That bears on whether it gathers at the face of a growing film of Al3Sc, or is buried in it. The face was cut from the crystal with a = 4.09 Å, with Al and Sc outermost.", "method": "Plane-wave PAW DFT in VASP 6.6.1, with its usual datasets at 450 eV. rev-vdW-DF2 made the structures, from the proposals of the learned potential PET-MAD. RPBE, BEEF-vdW and r²SCAN+rVV10 are single points on those, with all lengths scaled to each one's own lattice. The face is an ideal one, in a small cell with no other defect, and energies are electronic unless they say otherwise. The slab is Al54Sc18, 12.0 Å thick with its lowest 24 atoms held, in a cell of 0.87 nm² by 25.3 Å. Its k-mesh is 2×2 shifted for structures and 4×4 shifted for energies, which are extrapolated from a Gaussian smearing of 0.2 eV, and have a dipole correction. The slab's runs have no spin, and each state was tested for a magnet from one start in rev-vdW-DF2. Against rev-vdW-DF2's, lengths are +1.1% in RPBE, +0.1% in BEEF-vdW, -0.3% in r²SCAN+rVV10. The guest is counted from HI less ½ H2, in the gas, and the atom that it replaces from solid Al, which needn't be in equilibrium with this compound.", "search": "One Al atom was replaced in each of 3 of its planes. At each site, PET-MAD relaxed 32 starts up to 1.5 Å off the site, and DFT the lowest one or two that stayed within 2.4 Å of it and left the other atoms on theirs. Any structure in which whole planes of the film had slid was set aside, even if lower, since these values are for the unfaulted film. The guest may be lower between the atoms, on top of the face, or where a neighbour has filled the site, none of which is sought here, and nor is any barrier.", "known_errors": ["Our check against measurements, mostly quoted ones, had only lone atoms in pure metals, with no halogen and only two on a lattice site. It added the interstitials' zero-point energies. For the deepest H's energy against the enthalpy of solution in the bulk, in 14 cases (H), rev-vdW-DF2 was off by a mean 0.11 eV (24% of their mean size), and by 21% in the changes between them, which met our mark. The first figure is 42% in RPBE, 52% in BEEF-vdW and 23% in r²SCAN+rVV10. For the face's state against the deepest, beside the enthalpy of segregation, in 15 cases (C, S, Si and H), rev-vdW-DF2 was off by a mean 0.29 eV (23% of their mean size), and by 56% in the changes between them, which missed our mark. The first figure is 25% in RPBE, 25% in BEEF-vdW and 30% in r²SCAN+rVV10. Those on a lattice site were off by 0.70 eV (50%) and 0.75 eV (79%), against measurements that we had marked beforehand as weak.", "In random samples, the differences between a case's states and tops moved by a mean 0.01 eV (1% of their mean size) and at most 0.10 eV, in 174 cases, with two more k-points each way in rev-vdW-DF2. Lone atoms' formation energies then moved by a mean 0.01 eV (1% of their mean size) and at most 0.14 eV, in 171 cases. The Bader charges' grid wasn't tested.", "Our DFT code, a second code with its own datasets, differed on the energies between states and tops by a mean 0.02 eV (1% of their mean size) and at most 0.14 eV, in 122 cases, and in r²SCAN+rVV10 by a mean 0.02 eV (1% of their mean size) and at most 0.15 eV, in 122 cases. It didn't repeat the formation energies.", "On lattice sites, a larger slab moved those differences in rev-vdW-DF2 by a mean 0.11 eV (13% of their mean size) and at most 0.53 eV, in 18 cases, and the formation energies by a mean 0.09 eV (5% of their mean size) and at most 0.59 eV, in 20 cases.", "Between the atoms, a larger slab moved those differences in rev-vdW-DF2 by a mean 0.08 eV (4% of their mean size) and at most 0.37 eV, in 9 cases, and the formation energies by a mean 0.05 eV (4% of their mean size) and at most 0.20 eV, in 9 cases.", "With three times the starts, on the same potential, 1 of 119 states and 1 of 15 tops were new or over 0.05 eV lower."], "sites": [{"site_under_the_outermost_atoms_Å": 0.0, "the_guest_lies": "beside or over the vacancy, rather than in it", "formation_energy_eV": {"rev-vdW-DF2": -0.99, "RPBE": -0.44, "BEEF-vdW": -0.8, "r²SCAN+rVV10": -0.9, "range": "0.55 eV, 70% of their mean size", "signs": "agree"}, "energy_over_that_at_4.9_Å_eV": {"rev-vdW-DF2": -2.86, "RPBE": -3.02, "BEEF-vdW": -3.16, "r²SCAN+rVV10": -3.2, "range": "0.34 eV, 11% of their mean size", "signs": "agree"}, "in_rev-vdW-DF2": {"move_off_the_site_Å": 1.32, "height_over_the_clean_face's_outermost_atoms_Å": 1.32, "nearest_neighbours_Å": {"Sc": [3.14, 3.14], "Al": [3.35, 3.36, 3.37, 3.37]}, "bader_charge_e": -0.65, "largest_move_of_a_film_atom_Å": 0.2, "it_and_its_neighbours_Å": "I 0.00 0.00 1.32; Sc 2.41 -1.34 -0.17; Sc -2.37 1.42 -0.17; Al 2.61 1.59 -0.06; Al 0.06 3.06 -0.06; Al 0.01 -3.04 -0.14; Al -2.64 -1.50 -0.14"}}, {"site_under_the_outermost_atoms_Å": 2.5, "the_guest_lies": "in the site", "formation_energy_eV": {"rev-vdW-DF2": 1.43, "RPBE": 2.19, "BEEF-vdW": 1.93, "r²SCAN+rVV10": 1.85, "range": "0.76 eV, 41% of their mean size", "signs": "agree"}, "energy_over_that_at_4.9_Å_eV": {"rev-vdW-DF2": -0.44, "RPBE": -0.39, "BEEF-vdW": -0.44, "r²SCAN+rVV10": -0.46, "range": "0.07 eV, 16% of their mean size", "signs": "agree"}, "in_rev-vdW-DF2": {"move_off_the_site_Å": 0.16, "height_over_the_clean_face's_outermost_atoms_Å": -2.36, "nearest_neighbours_Å": {"Sc": [2.8, 2.86, 2.86, 2.97], "Al": [2.99, 2.99, 3.16, 3.16, 3.19, 3.19, 3.22, 3.22]}, "bader_charge_e": -1.01, "largest_move_of_a_film_atom_Å": 0.39, "it_and_its_neighbours_Å": "I 0.00 0.00 -2.36; Sc 0.90 1.56 -0.21; Sc 2.52 -1.34 -2.57; Sc -2.42 1.51 -2.57; Sc -0.79 -1.36 -4.87; Al -2.61 -1.45 -2.51; Al 0.05 -2.99 -2.52; Al 2.72 1.60 -2.45; Al 0.03 3.16 -2.45; Al -1.71 0.13 0.33; Al 0.97 -1.42 0.33; Al 1.79 0.06 -5.03; Al -0.84 1.58 -5.03"}}, {"site_under_the_outermost_atoms_Å": 4.9, "the_guest_lies": "in the site", "formation_energy_eV": {"rev-vdW-DF2": 1.87, "RPBE": 2.58, "BEEF-vdW": 2.37, "r²SCAN+rVV10": 2.3, "range": "0.71 eV, 31% of their mean size", "signs": "agree"}, "in_rev-vdW-DF2": {"move_off_the_site_Å": 0.1, "height_over_the_clean_face's_outermost_atoms_Å": -4.83, "nearest_neighbours_Å": {"Sc": [2.87, 2.87, 2.88, 2.95], "Al": [3.05, 3.05, 3.08, 3.08, 3.12, 3.12, 3.14, 3.14]}, "bader_charge_e": -1.01, "largest_move_of_a_film_atom_Å": 0.31, "it_and_its_neighbours_Å": "I 0.00 0.00 -4.83; Sc -2.47 1.46 -4.88; Sc 2.50 -1.41 -4.88; Sc 0.86 1.49 -2.51; Sc -0.82 -1.42 -7.27; Al -2.66 -1.49 -4.92; Al 0.03 -3.05 -4.92; Al 0.01 3.08 -4.87; Al 2.66 1.55 -4.87; Al -0.87 1.54 -7.40; Al 1.76 0.02 -7.40; Al -1.78 0.12 -2.24; Al 0.99 -1.49 -2.24"}}], "doubts": ["Some of these results are doubtful; see the notes after them."], "notes_on_the_results": {"doubts": ["The state at 2.5 Å isn't the lowest that was found. A structure with the guest over 2.4 Å from the site lies 1.67 eV lower, in rev-vdW-DF2 on the structures' mesh, and such structures weren't sought for themselves."]}, "run_times": ["rev-vdW-DF2 single points on a crystal at several volumes in VASP, 2 runs (1 to 4 atoms): 364 to 396 s each on 16 vCPUs (AMD EPYC).", "RPBE single points on a crystal at several volumes in VASP, 2 runs (1 to 4 atoms): 19 to 30 s each on 16 vCPUs (AMD EPYC).", "BEEF-vdW single points on a crystal at several volumes in VASP, 2 runs (1 to 4 atoms): 347 to 408 s each on 16 vCPUs (AMD EPYC).", "r²SCAN+rVV10 single points on a crystal at several volumes in VASP, 2 runs (1 to 4 atoms): 100 to 170 s each on 16 vCPUs (AMD EPYC).", "a search with the learned potential PET-MAD, 4 runs (72 atoms): 37 to 146 s each on 16 vCPUs (AMD EPYC, Intel Xeon).", "rev-vdW-DF2 relaxation of a slab in VASP, with the learned potential PET-MAD choosing the steps, 7 runs (72 atoms): 397 to 573 s each on 16 vCPUs (AMD EPYC, Intel Xeon).", "rev-vdW-DF2 single point on a slab in VASP, with Bader's charges by critic2, 4 runs (72 atoms): 488 to 655 s each on 16 vCPUs (AMD EPYC).", "RPBE, BEEF-vdW and r²SCAN+rVV10 single points on a slab in VASP, 4 runs (72 atoms): 2,339 to 3,295 s each on 16 vCPUs (AMD EPYC, Intel Xeon).", "rev-vdW-DF2 test for spin in VASP, 4 runs (72 atoms): 713 to 1,012 s each on 16 vCPUs (AMD EPYC, Intel Xeon).", "rev-vdW-DF2 relaxation of a molecule, and its single points in four functionals, in VASP, 2 runs (2 atoms): 132 to 291 s each on 16 vCPUs (AMD EPYC, Intel Xeon)."]}